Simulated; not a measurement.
{"formula": "C4H16Cl2N8NiS4", "space_group": "I4", "property": "magnetic ground state among collinear orders", "method": {"name": "r²SCAN+rVV10", "program": "dft", "known_error": "On insulators without a U in our tests, it told rightly whether a magnet has a net moment or is an antiferromagnet in 124 of 135, missed measured ordered moments by 0.4 μB on average, and gave an order to 9 of 22 that really have none. Its competing phases and elements may have used any of our builds. Put on one zero, their energies agreed within 0.13 meV per atom in nine of ten, but about one magnetic run in fifty ended in another state."}, "notes": ["The moments are spins alone, and a site's is that within a sphere whose radius is about 0.4 of its atom's shortest bond.", "A label such as Cl1 counts that element's sites, in the structure's order.", "Without a U, the gap in r²SCAN+rVV10 of a compound with moments on an open d shell can be several times too narrow."], "caution": "Some of these results are doubtful; see the notes after them.", "values": {"magnetic_order": "antiferromagnetic", "kind_of_order_is_decided_in_this_method": true, "net_moment_μB_per_formula_unit": 0.0, "site_moments_μB": {"Ni": [1.51, -1.51], "S": [0.03, -0.03], "Cl1": [0.05, -0.05], "Cl2": [0.05, -0.05]}, "list_of_orders": [{"order": "the ground state's order (spins opposed in half of the Ni–Ni pairs at 8.04 Å)", "energy_meV_per_magnetic_atom": -1.7}, {"order": "spins opposed in all of the Ni–Ni pairs at 8.04 Å", "energy_meV_per_magnetic_atom": -0.2}, {"order": "parallel spins", "energy_meV_per_magnetic_atom": 0}, {"order": "no moments", "energy_meV_per_magnetic_atom": 1309}]}, "structure": {"cell": {"a": 9.544, "c": 8.754}, "sites": [["Ni", "2a", 0, 0, 0.0004], ["C", "8c", 0.1533, 0.3269, 0.0785], ["N", "8c", 0.0453, 0.6993, 0.5445], ["N", "8c", 0.2091, 0.2592, 0.1962], ["H", "8c", 0.0113, 0.3478, 0.4618], ["H", "8c", 0.0021, 0.7796, 0.6039], ["H", "8c", 0.162, 0.8269, 0.2217], ["H", "8c", 0.2006, 0.7888, 0.7592], ["S", "8c", 0.0247, 0.2529, 0.9679], ["Cl", "2a", 0, 0, 0.2744], ["Cl", "2a", 0, 0, 0.714]], "relaxed_in": "r²SCAN+rVV10", "starting_structure": "a calculated one from the Materials Project"}, "ground_state": {"method": "r²SCAN+rVV10", "program": "dft", "energy_above_hull_meV_per_atom": 67}, "notes_on_the_results": {"notes": ["By their coarse meshes of k-points, the list's energies can be several meV off.", "Spins are opposed in half of the Ni–Ni pairs at 8.04 Å and in all at 8.75 Å. The spins form alternating (101) layers, 6.5 Å apart. With its spins parallel, the net moment is 2.00 μB per formula unit, which counts the spin outside the spheres too. The spins lie 8.0 Å or more apart and hardly couple, so they would be paramagnetic at all but the lowest temperatures.", "This is the lowest state found from four collinear starts. The list's distances and energies, per Ni, are from rougher runs with fewer k-points, on the structure relaxed from parallel spins. With the full k-points, and relaxed only where that promised a gain, this state lies 1.5 meV per Ni below parallel spins. Relaxing this order promised next to no gain, so its structure is the one to which the parallel start relaxed. In the list, the state at +1309 is a metal.", "Other spin states of Ni were relaxed from the one that is given, of a net 2 μB per Ni, with any net moment held. They kept its symmetry, so another distortion could lower them. The state without spin polarisation lies 437 meV per Ni higher."]}}